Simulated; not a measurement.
{"formula": "Pd3Te4", "space_group": "C2/m", "property": "Bader charges", "method": {"name": "r²SCAN, with Bader's analysis of the density", "program": "our DFT code", "known_error": "In our tests on over 100 crystals, our DFT code's and VASP's mean charges of an element differed by 0.01 e in the median, and by about 0.3 e at most, in perchlorates, where our DFT code's match a calculation with all the electrons."}, "notes": ["A Bader charge is not an oxidation state: in a salt it's usually smaller, and in an alloy it also counts how the atoms share the space.", "Our own script averages the atoms' charges, and gives any maximum of the density on a bond between two like atoms of a non-metal or metalloid to those atoms.", "Electrons between the atoms, as in an electride, count as an atom's unless the density has a maximum there.", "The values leave out spin–orbit coupling."], "caution": "The crystal's structure or ground state is in some doubt; see the notes after the results.", "values": {"mean_charges_e": {"Pd": -0.12, "Te": 0.09}, "mean_basin_volumes_Å3": {"Pd": 18.0, "Te": 27.8}}, "structure": {"cell": {"a": 13.255, "b": 4.177, "c": 7.005, "beta": 121.46}, "sites": [["Pd", "2a", 0, 0, 0], ["Pd", "4i", 0.259, 0, 0.2745], ["Te", "4i", 0.1178, 0, 0.4598], ["Te", "4i", 0.3651, 0, 0.0241]], "relaxed_in": "r²SCAN", "starting_structure": "a calculated one from the Alexandria database"}, "ground_state": {"method": "r²SCAN", "program": "our DFT code", "energy_above_hull_meV_per_atom": 12, "magnetic_order": "none"}, "notes_on_the_results": {"notes": ["The remaining notes are on the crystal's structure and ground state.", "Learned potentials relaxed some other structures of this formula and put them higher, and DFT didn't calculate them, so one may still be lower."]}, "run_times": {"this_property": ["Our DFT code, r²SCAN single point with Bader charges (7 atoms, 540 k-points): 11 s on 16 vCPUs (AMD EPYC)."]}}